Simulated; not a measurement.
{"formula": "Bi2Ga4O9", "space_group": "Pbam", "property": "surface energy and band edges", "of": {"face": "(1 0 0)", "termination": "Bi, with GaO at 1.41 Å beneath it as cut"}, "method": {"name": "r²SCAN on a slab, with HSE06 for the band edges that are marked so", "program": "dft", "known_error": "In our tests on ten faces, ionisation energies were on average 0.4 eV off in HSE06 and 0.8 in r²SCAN, and up to 1.1 and 1.7 too low (MgO), and seven faces' affinities 0.3 and 0.4 eV off on average, and up to 0.9 and 1.2; the surface energy is untested."}, "notes": ["The band edges are the crystal's own, and leave out the face's states in the gap.", "The cut isn't flat, but goes round some atoms.", "The slab is bare and stoichiometric. A learned potential (PET-OMat) chose its cut and starting positions, from which r²SCAN relaxed it, with its middle held. A reconstruction may have been missed.", "The remaining notes are on the crystal's structure and ground state.", "With spin–orbit coupling a gap in r²SCAN is usually too narrow, so it needn't be nearer the real one than the gap without."], "caution": "Some of these results are doubtful; see the notes after them.", "values": {"surface_energy_J_per_m2": 0.98, "ionisation_energy_eV": 5.44, "electron_affinity_eV": 2.02, "ionisation_energy_hse06_eV": 5.98, "electron_affinity_hse06_eV": 1.74, "gap_at_face_eV": 2.84, "filled_surface_states_above_valence_top_eV": 0.58, "tensile_surface_stress_averaged_over_directions_N_per_m": -0.3, "outer_atoms_move_out_from_slab_middle_A": {"Bi": -0.09}}, "structure": {"cell": {"a": 7.965, "b": 8.311, "c": 5.906}, "sites": [["Bi", "4g", 0.1748, 0.3297, 0], ["Ga", "4e", 0, 0, 0.2582], ["Ga", "4h", 0.1493, 0.6632, 0.5], ["O", "2d", 0, 0.5, 0.5], ["O", "4g", 0.1473, 0.0685, 0], ["O", "4h", 0.1321, 0.0926, 0.5], ["O", "8i", 0.1301, 0.7929, 0.2433]], "relaxed_in": "r²SCAN", "starting_structure": "a measured one from the Crystallography Open Database", "slab": {"atoms": 90, "thickness_A": 23.9, "surface_cell": {"a": 5.91, "b": 8.31, "gamma": 90.0}}}, "ground_state": {"method": "r²SCAN", "program": "dft", "energy_above_hull_meV_per_atom": 0, "magnetic_order": "none"}, "notes_on_the_results": {"notes": ["Relaxing forms new Ga–O bonds of 1.93 Å in place of severed ones.", "Relaxed in a learned potential, the crystal itself gains a little by distorting, which may have lowered this surface energy by up to 0.04 J/m².", "The cut breaks 4.1 Bi–O (2.18 Å) and 4.1 Ga–O (1.84 Å) bonds per nm², besides 8.2 Bi–O (3.00 Å) contacts, for the two new faces together.", "The values leave out spin–orbit coupling, which takes the crystal's gap from 3.43 to 3.27 eV, and can move both band edges.", "The remaining notes are on the crystal's structure and ground state.", "The ground state's band edges weren't searched for again with spin–orbit coupling, so its gap with that may be too wide.", "Without spin–orbit coupling, a wide gap in r²SCAN of an oxide of Bi is typically within about 10% of the measured edge of absorption."]}, "run_times": {"this_property": ["The learned potential PET-OMat, first guess at the structure, which DFT may not use (30 atoms): 7 s on 4 vCPUs (Intel Xeon).", "The learned potential PET-OMat, screening and relaxations of candidate slabs, 3 runs (at most 128 atoms): from 2.0 min (1 face) to 11 min (13 faces) on 16 vCPUs, summing to 17 min.", "r²SCAN relaxation in a fixed cell, 6 runs (cell with vacuum): from 33 s (60 atoms, 6 k-points, 6 steps) to 2.9 min (150 atoms, 6 k-points, 7 steps) on 16 vCPUs (AMD EPYC), summing to 8.3 min.", "r²SCAN single point, 6 runs (cell with vacuum): from 27 s (60 atoms, 12 k-points) to 1.7 min (150 atoms, 6 k-points) on 16 vCPUs (AMD EPYC), summing to 5.4 min.", "r²SCAN single point, 5 runs: from 17 s (30 atoms, 36 k-points) to 67 s (60 atoms, 6 k-points, cell with vacuum) on 4 vCPUs (AMD EPYC), summing to 3.2 min.", "r²SCAN single point with band energies, 3 runs (cell with vacuum): from 2.0 min (90 atoms, 12 k-points, bands at 22 k-points) to 4.8 min (150 atoms, 6 k-points, bands at 14 k-points) on 16 vCPUs (AMD EPYC), summing to 9.1 min.", "r²SCAN single point with band energies, 2 runs (30 atoms, bands at 1 k-point): 16 s (16 k-points) and 20 s (24 k-points) on 4 vCPUs (AMD EPYC).", "HSE06 single point with band energies (30 atoms, 16 k-points, bands at 2 k-points): 43 s on 16 vCPUs (Intel Xeon).", "HSE06 single point, 2 runs (60 atoms, 6 k-points, cell with vacuum): 19 to 24 min each on 16 vCPUs (AMD EPYC).", "Together these used 23 vCPU-hours.", "These runs were for 3 cuts of its faces together."]}}